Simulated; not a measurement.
{"formula": "NbCoP", "space_group": "Pnma", "property": "magnetic ordering temperature, exchange couplings and magnons", "method": {"name": "r²SCAN linear response, with a classical Monte Carlo", "program": "The DFT code and UppASD 6.0.2"}, "notes": ["The spins are turned slightly, with all the electrons free to relax, and the energy is mapped on E = −Σ J e·e over pairs of unit vectors, so a positive J favours parallel spins.", "The model leaves out anisotropy, which can hold a collinear order against a small gain.", "The Curie–Weiss temperature is much rougher than an ordering temperature, and can have the wrong sign where couplings compete.", "A coupling's neighbours are the number of such pairs that an atom of its first site has, on average.", "The remaining notes are on the crystal's structure and ground state.", "r²SCAN can give a metal moments that are too large, or that the real one lacks, and can choose the wrong order."], "caution": "Some of these results are doubtful; see the notes after them.", "values": {"curie_temperature_K": null, "mean_field_temperature_K": null, "curie_weiss_temperature_K": 379, "model_keeps_the_order": false, "magnon_bandwidth_meV": null, "mean_spins_with_what_they_induce_μB": {"Co": 0.77}, "chief_couplings": [{"pair": "Co–Co", "distance_Å": 2.66, "neighbours": 2, "J_meV": 31.5}, {"pair": "Co–Co", "distance_Å": 3.58, "neighbours": 2, "J_meV": 1.0}, {"pair": "Co–Co", "distance_Å": 4.0, "neighbours": 2, "J_meV": 5.9}, {"pair": "Co–Co", "distance_Å": 4.12, "neighbours": 4, "J_meV": 2.8}, {"pair": "Co–Co", "distance_Å": 4.79, "neighbours": 2, "J_meV": 2.6}, {"pair": "Co–Co", "distance_Å": 5.37, "neighbours": 4, "J_meV": 1.1}, {"pair": "Co–Co", "distance_Å": 6.52, "neighbours": 4, "J_meV": 1.7}, {"pair": "Co–Co", "distance_Å": 7.08, "neighbours": 4, "J_meV": 1.6}]}, "structure": {"cell": {"a": 6.11, "b": 3.578, "c": 6.951}, "sites": [["Nb", "4c", 0.0218, 0.25, 0.1724], ["Co", "4c", 0.1436, 0.25, 0.5644], ["P", "4c", 0.2803, 0.25, 0.881]], "relaxed_in": "r²SCAN", "starting_structure": "a calculated one from the Materials Project"}, "ground_state": {"method": "r²SCAN", "program": "dft", "energy_above_hull_meV_per_atom": 0, "magnetic_order": "ferromagnetic"}, "notes_on_the_results": {"notes": ["In this calculation it is a metal.", "All of one atom's couplings add up to: Co +98.0 meV. The model fades them out between 12 and 24 Å, and each sum is of the faded ones, though the chief couplings are given whole.", "Cooled in UppASD, the model ends in a spiral with a period of about 31 Å, 0.76 meV per spin below this order. That gain is 1.5% of the cooled state's energy. In that state the Co–Co pairs at 4.12 Å that are parallel in this order have a mean cosine of +0.77, and the Co–Co pairs at 7.82 Å that are parallel in this order have a mean cosine of +0.17.", "In a classical Monte Carlo (UppASD) the cooled state orders at 243 K, against 385 K in mean field. Since that state isn't the collinear order that was calculated, neither of its temperatures is given as a value. Moments this small change their size as they turn, which the model leaves out, so the temperatures may be wrong by a factor of two or more.", "The response is on a k-mesh of 576 points, with a smearing of 0.1 eV.", "A metal's distant couplings converge slowly. In our test on 142 metals of up to 16 atoms, by the force theorem, a k-mesh 1.5 times as fine, with the couplings faded out by 36 Å, changed the mean-field temperature by a median 1%. It changed those stiffnesses and magnon speeds that we would give as values by a median 3%, and one in ten by over 14%, and it reversed the order's stability against small turns in 9 of the metals."]}, "run_times": {"this_property": ["r²SCAN single point (12 atoms, 108 k-points, spin-polarised, light settings): 16 s on 4 vCPUs (AMD EPYC).", "r²SCAN single point with exchange couplings (12 atoms, 576 k-points, spin-polarised): 4.4 min on 16 vCPUs (Intel Xeon).", "UppASD, classical Heisenberg Monte Carlo temperature scan with the model's ground state (4 spins and 3,060 couplings per cell, supercells of some thousands of spins): 10 min on 4 vCPUs (AMD EPYC).", "Together these used 1.9 vCPU-hours."]}}